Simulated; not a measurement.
{"fragment": "O", "formula": "O", "face": "CoSi₂(111)", "about": "Part of a network of reactions for the thermal atomic layer deposition of CoSi2 on itself. The slab was cut from the crystal at rev-vdW-DF2's lattice (a = 5.349 Å), and is 10.7 Å thick, with its lowest 50% of atoms held and Si outermost. In rev-vdW-DF2 it had the lowest surface energy of 18 endings of 9 low-index faces that aren't polar, each in its smallest cell, at chemical potentials midway between those of the film's equilibria with its two neighbouring solids. In rev-vdW-DF2's tests of this slab with Cl, CO and an adatom, a finer k-mesh than the energies' moved an energy of adsorption by up to 0.02 eV (1.6%), a wider cell (where the site was the same) by 0.01 eV (1.2%), and more held layers by 0.09 eV (7.5%), where the percentages are of those energies' mean size.", "method": "Plane-wave PAW DFT. rev-vdW-DF2 made the structures and vibrations, from starts that learned potentials proposed, and r²SCAN+rVV10, optB88-vdW and RPBE are single points on those structures. optB88-vdW is close kin to rev-vdW-DF2, so their agreement shows little, and RPBE has no dispersion, so it binds large fragments too weakly. A star marks what is adsorbed. Each fragment is alone in its cell on a clean face, where a film that grows is crowded and rough. Energies are electronic, with no zero-point energy unless they say so. The slab is Co36Si72, with its lowest 54 atoms held, in a cell of 1.12 nm² by 25 Å, with a dipole correction. Its k-mesh is 2×2 shifted for structures and 3×3 shifted for energies, which are extrapolated from a Gaussian smearing of 0.2 eV. Each energy had a search for lower electronic states. rev-vdW-DF2's also tested for a magnet, and the other methods have spin only where it found one. Free molecules and solids were relaxed in rev-vdW-DF2 too, in cells and meshes of their own, and each method has one cutoff for them and the slab. Atoms count as bonded within 1.22 times the sum of their covalent radii plus 0.1 Å, and hollows of different stacking aren't told apart. Wavenumbers are with the slab held still, so by the reduced mass the stretch of a bond to one of its atoms is too low, by up to about half where that atom is much the lighter.", "search": "The learned potential PET-MAD relaxed 32 starts, which were made by docking it at random sites. Another learned potential relaxed 48 more starts. DFT relaxed 2 of the proposed structures.", "known_errors": ["Against 9 binding energies of H, O and small molecules on Ru, Rh and Ir, derived from measurements, the mean absolute error was 0.33 eV (29% of the mean size) in rev-vdW-DF2, 0.49 (43%) in r²SCAN+rVV10, 0.33 (29%) in optB88-vdW and 0.29 (25%) in RPBE. In rev-vdW-DF2, all of them were too strong. RPBE's error is mostly that of NH₃ and two alkanes, which it binds too weakly or not at all. In rev-vdW-DF2, 7 differences between them of over 0.2 eV (0.61 on average) were 25% off, and 100% had the right sign. So rev-vdW-DF2 missed our pass mark (0.2 eV and 25%, with differences under 50% off and 85% right in sign). Trends between faces are barely tested. No measured case had a halogen, a precursor or a large ligand, or was on Mo or a compound.", "A random 75 early fragments were searched again, about three times as hard and from another seed. In rev-vdW-DF2 that found a state over 0.1 eV lower (3% of a mean formation energy) in 6 of them, by at most 0.8 eV. The larger ones among them had had about 50 to 65 starts on PET-MAD, where later ones have 112."], "formation_energy_eV": {"reaction": "H2O(g) → O* + H2(g)", "rev-vdW-DF2": -0.13, "r²SCAN+rVV10": -0.13, "optB88-vdW": -0.24, "RPBE": 0.19, "range": "0.43 eV, 249% of their mean size (0.11 eV without RPBE)", "signs": "differ, but only by RPBE's"}, "in_rev-vdW-DF2": {"bonded": "O to 1 Co and 1 Si", "bonds_to_the_slab_Å": {"O1–Si(s)": [1.62], "O1–Co(s)": [1.96]}, "bader_charge_e": -1.33, "work_function_eV": {"clean": 5.15, "with_it": 5.33}, "d_band_centre_of_the_bonded_atoms_when_clean_eV": -1.26, "largest_move_of_a_slab_atom_Å": 0.22, "wavenumbers_cm-1": "178 348 711", "poses_and_their_eV_above_it_on_the_structures_mesh": [["O to 1 Co and 1 Si", 0.0], ["O to 1 Co and 2 Si", 0.46]], "structure_Å": "O1 0.00 0.00 1.14; Co(s) 0.00 -1.05 -0.51; Si(s) 0.01 1.30 0.18"}, "run_times": ["a search for a fragment's poses with the learned potential PET-MAD (109 atoms): 141 s on 16 vCPUs (AMD EPYC).", "relaxations with a learned potential, and not DFT (109 atoms): 3 s on one shared H100.", "rev-vdW-DF2 relaxation of a slab, 3 runs (108 to 109 atoms): 32 to 115 s each on 16 vCPUs (AMD EPYC).", "rev-vdW-DF2 single point on a slab, with a search for lower electronic states, 3 runs (108 to 109 atoms): 21 to 346 s each on 16 vCPUs (AMD EPYC).", "r²SCAN+rVV10 single point on a slab, with a search for lower electronic states, 2 runs (108 to 109 atoms): 135 to 285 s each on 16 vCPUs (AMD EPYC).", "optB88-vdW single point on a slab, with a search for lower electronic states, 2 runs (108 to 109 atoms): 38 to 71 s each on 16 vCPUs (AMD EPYC).", "RPBE single point on a slab, with a search for lower electronic states, 2 runs (108 to 109 atoms): 31 to 56 s each on 16 vCPUs (AMD EPYC).", "rev-vdW-DF2 force constants of an adsorbate by finite differences in the DFT code (109 atoms): 181 s on 16 vCPUs (AMD EPYC)."]}